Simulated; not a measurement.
{"formula": "Ca2Rh4AgSb3", "space_group": "P-4m2", "property": "Bader charges", "method": {"name": "r²SCAN, with Bader's analysis of the density", "program": "our DFT code", "known_error": "In our tests on over 100 crystals, our DFT code's and VASP's mean charges of an element differed by 0.01 e in the median, and by about 0.3 e at most, in perchlorates, where our DFT code's match a calculation with all the electrons."}, "notes": ["Sites are numbered by element in the order of the structure's list, and are given only where an element's atoms differ by 0.05 e or more.", "A Bader charge is not an oxidation state: in a salt it's usually smaller, and in an alloy it also counts how the atoms share the space.", "Our own script averages the atoms' charges, and gives any maximum of the density on a bond between two like atoms of a non-metal or metalloid to those atoms.", "Electrons between the atoms, as in an electride, count as an atom's unless the density has a maximum there.", "The values leave out spin–orbit coupling."], "structure": {"cell": {"a": 4.308, "c": 11.105}, "sites": [["Ca", "2g", 0, 0.5, 0.2601], ["Rh", "1a", 0, 0, 0], ["Rh", "1b", 0.5, 0.5, 0], ["Rh", "2g", 0, 0.5, 0.6404], ["Ag", "1c", 0.5, 0.5, 0.5], ["Sb", "1d", 0, 0, 0.5], ["Sb", "2g", 0, 0.5, 0.8672]], "relaxed_in": "r²SCAN", "starting_structure": "a calculated one from the Alexandria database"}, "values": {"mean_charges_e": {"Ca": 1.45, "Rh": -0.74, "Ag": -0.15, "Sb": 0.07}, "charges_of_unlike_sites_e": {"Rh1": -0.58, "Rh2": -0.58, "Rh3": -0.89}, "mean_basin_volumes_Å3": {"Ca": 14.2, "Rh": 22.0, "Ag": 19.0, "Sb": 23.6}}, "ground_state": {"method": "r²SCAN", "program": "our DFT code", "energy_above_hull_meV_per_atom": 62, "magnetic_order": "none"}, "run_times": {"this_property": ["Our DFT code, r²SCAN single point with Bader charges (10 atoms, 432 k-points): 43 s on 4 vCPUs (AMD EPYC)."]}}